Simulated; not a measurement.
{"formula": "C10H16F6N10O2Si", "space_group": "P-1", "property": "band gap", "method": {"name": "HSE06, without phonons or spin–orbit coupling, but for the values that name the coupling", "program": "dft", "known_error": "In our tests on crystals of molecules or rare-gas atoms, HSE06's gap was 2 to 4.6 eV narrower than our G₀W₀'s and 3.8 narrower than one measured band gap, though 0.3 above one edge of absorption."}, "notes": ["HSE06's band edges were sought on its k-mesh, at points where the ground state's bands lie at or near their edges, and where its own levels pointed to a narrower gap. So a place that symmetry doesn't fix is usually taken from those bands, and is only rough.", "Coordinates of k are in the reciprocal axes of the conventional cell."], "values": {"band_gap_eV": 4.53, "gap_type": "indirect", "valence_top_at": "zone-boundary point k = (0, 0, 0.5)", "conduction_bottom_at": "near k = (0.28, 0.07, −0.06)", "least_direct_gap_eV": 4.6, "least_direct_gap_at": "near k = (0.11, 0.04, −0.13)", "band_gap_with_spin_orbit_eV": 4.53}, "structure": {"cell": {"a": 5.604, "b": 7.587, "c": 9.96, "alpha": 81.25, "beta": 85.33, "gamma": 73.05}, "sites": [["Si", "1a", 0, 0, 0], ["C", "2i", 0.1831, 0.6906, 0.7436], ["C", "2i", 0.3221, 0.7978, 0.5425], ["C", "2i", 0.3911, 0.45, 0.3223], ["C", "2i", 0.4404, 0.1647, 0.6382], ["C", "2i", 0.4393, 0.3253, 0.4433], ["O", "2i", 0.3669, 0.342, 0.9969], ["N", "2i", 0.128, 0.8099, 0.6334], ["N", "2i", 0.178, 0.5754, 0.2927], ["N", "2i", 0.2925, 0.3004, 0.5578], ["N", "2i", 0.3264, 0.8996, 0.4183], ["N", "2i", 0.4083, 0.5666, 0.7675], ["H", "2i", 0.0293, 0.5958, 0.3619], ["H", "2i", 0.0426, 0.6883, 0.8243], ["H", "2i", 0.1552, 0.6568, 0.2006], ["H", "2i", 0.176, 1.0038, 0.3772], ["H", "2i", 0.2292, 0.2935, 0.9832], ["H", "2i", 0.3881, 0.1068, 0.7386], ["H", "2i", 0.4206, 0.4754, 0.8599], ["H", "2i", 0.5018, 0.2321, 0.0276], ["F", "2i", 0.0378, 0.7654, 0.0401], ["F", "2i", 0.1708, 0.9931, 0.1323], ["F", "2i", 0.2639, 0.9548, 0.8995]], "relaxed_in": "r²SCAN+rVV10", "starting_structure": "a measured one from the Crystallography Open Database"}, "ground_state": {"method": "r²SCAN+rVV10", "program": "dft", "energy_above_hull_meV_per_atom": 103, "band_gap_eV": 3.75, "magnetic_order": "none"}, "notes_on_the_results": {"notes": ["Spin–orbit coupling doesn't change the gap in r²SCAN on this structure, and so is taken not to change HSE06's.", "The remaining notes are on the crystal's structure and ground state.", "Its volume ends 6% smaller than in the measured structure from which it began. The calculation leaves out thermal and zero-point expansion."]}, "run_times": {"this_property": ["HSE06 single point with band energies (45 atoms, 18 k-points, bands at 8 k-points): 25 s on 16 vCPUs (AMD EPYC).", "r²SCAN single point, 2 runs (45 atoms): 6 s (24 k-points) and 14 s (105 k-points) on 16 vCPUs (AMD EPYC).", "r²SCAN single point with band energies, 3 runs (45 atoms, 24 k-points): from 9 s (bands at 15 k-points) to 25 s (bands at 114 k-points) on 16 vCPUs, summing to 45 s.", "r²SCAN+SOC single point with band energies (45 atoms, 24 k-points, with a search for the band edges over many further k-points): 20 s on 16 vCPUs (AMD EPYC).", "Together these used 29 vCPU-minutes.", "Of these, the runs added for a study of the band edges with spin–orbit coupling (methods run: r²SCAN, r²SCAN+SOC) used 23 vCPU-minutes.", "A calculation may also rest on runs that weren't added for it."]}}